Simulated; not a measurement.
{"formula": "Cu2SO4", "space_group": "Fddd", "property": "phonon spectrum", "method": {"name": "harmonic phonons by finite displacements in r²SCAN+rVV10", "program": "The DFT code for the forces and phonopy 4.13 for the interpolation, with our own scripts for the force constants and sums", "known_error": "In our tests of r²SCAN on insulators without moments, the highest optical frequency at Γ, without any longitudinal shift, was typically 1.3% from the measured one (91 crystals) and the entropy at 298 K 1.2% (62), with nine in ten within about 6 and 4%, but one soft polar mode was 30% too low."}, "notes": ["The force constants are from frozen waves at 10 distinct wavevectors, on a superlattice that is at least 16 Å across.", "The LO–TO splitting is from Born charges and ε∞ found by perturbation theory with r²SCAN.", "The optical frequencies at Γ are without the shift of the longitudinal modes.", "The sums over the modes are given whether or not the crystal survives to each temperature, and leave out anharmonicity and thermal expansion.", "An instability between the calculated wavevectors could be missed, as could a weak one to a uniform strain.", "The Debye temperature is that of a Debye spectrum with the same mean frequency, and can lie far from the usual one, which rests on the sound waves.", "The dispersion's lines are in the reciprocal axes of the conventional cell, and run from Γ up to the wave that doubles the primitive cell. A point with * is interpolated, which is least sure for the lowest branches, and can make a real mode imaginary. At ζ = 0 the longitudinal modes have their shift for that direction.", "Wavevectors q are in the reciprocal axes of the conventional cell. After ≡ comes the shortest equivalent one.", "The remaining notes are on the crystal's structure and ground state.", "r²SCAN binds monovalent Cu in oxides too weakly against divalent Cu and the metal, by about 0.1 eV for each Cu atom in our test against measurement. So it makes Cu₂O unstable against CuO and Cu, though the real one is stable.", "r²SCAN+rVV10 puts Cu's and Ag's filled d levels too high, so such a compound's gap is typically 0.8 to 1.5 eV too narrow, and can close."], "values": {"has_imaginary_modes": false, "highest_frequency_cm-1": 1184, "optical_frequencies_at_gamma_cm-1": [59, 70, 73, 87, 96, 98, 103, 113, 118, 120, 122, 131, 134, 161, 184, 227, 229, 341, 347, 384, 385, 433, 442, 533, 551, 600, 600, 604, 612, 634, 644, 977, 996, 1049, 1054, 1068, 1084, 1108, 1121], "highest_longitudinal_frequency_at_gamma_cm-1": 1184, "frequencies_at_zone_boundary_cm-1": {"q = (0, 0, 1)": [35, 35, 54, 54, 69, 69, 92, 92, 102, 102, 116, 116, 121, 121, 161, 161, 162, 162, 232, 232, 344, 344, 385, 385, 438, 438, 540, 540, 601, 601, 607, 607, 649, 649, 986, 986, 1054, 1054, 1107, 1107, 1110, 1110], "q = (1/2, 1/2, 1/2)": [46, 51, 56, 65, 80, 81, 91, 95, 105, 106, 111, 114, 120, 136, 154, 169, 175, 188, 273, 278, 283, 297, 363, 367, 403, 406, 544, 544, 603, 606, 611, 621, 645, 646, 981, 989, 1061, 1080, 1080, 1103, 1105, 1127], "q = (0, 1, 0)": [52, 52, 56, 56, 74, 74, 94, 94, 106, 106, 121, 121, 137, 137, 167, 167, 240, 240, 268, 268, 313, 313, 331, 331, 385, 385, 566, 566, 583, 583, 615, 615, 657, 657, 989, 989, 1041, 1041, 1097, 1097, 1161, 1161], "q = (1, 0, 0) ≡ (0, 1, 1)": [56, 56, 74, 74, 86, 86, 100, 100, 104, 104, 109, 109, 131, 131, 162, 162, 240, 240, 268, 268, 310, 310, 335, 335, 385, 385, 563, 563, 584, 584, 612, 612, 662, 662, 988, 988, 1049, 1049, 1074, 1074, 1171, 1171]}, "dispersion_cm-1": {"(ζ, 0, 0)": {"ζ = 0": [0, 0, 0, 59, 70, 73, 94, 96, 98, 103, 113, 118, 119, 122, 131, 161, 170, 184, 227, 229, 342, 347, 384, 385, 433, 442, 533, 551, 600, 604, 611, 612, 634, 644, 977, 995, 1054, 1068, 1084, 1108, 1111, 1121], "ζ = 1/2*": [42, 52, 67, 67, 75, 90, 93, 104, 106, 107, 112, 114, 131, 138, 138, 158, 185, 198, 228, 247, 320, 330, 362, 368, 395, 398, 542, 544, 608, 609, 610, 617, 646, 648, 981, 990, 1063, 1076, 1081, 1100, 1114, 1120], "ζ = 1": [56, 56, 74, 74, 86, 86, 100, 100, 104, 104, 109, 109, 131, 131, 162, 162, 240, 240, 268, 268, 310, 310, 335, 335, 385, 385, 563, 563, 584, 584, 612, 612, 662, 662, 988, 988, 1049, 1049, 1074, 1074, 1171, 1171]}, "(0, ζ, 0)": {"ζ = 0": [0, 0, 0, 59, 70, 73, 87, 96, 98, 103, 113, 118, 120, 122, 131, 134, 161, 184, 227, 229, 341, 347, 384, 385, 442, 445, 533, 551, 601, 604, 612, 615, 634, 644, 977, 995, 1049, 1054, 1068, 1108, 1121, 1184], "ζ = 1/2*": [29, 32, 60, 65, 74, 91, 98, 98, 104, 109, 112, 128, 134, 140, 146, 157, 159, 180, 241, 246, 330, 335, 384, 385, 394, 400, 553, 560, 588, 592, 613, 615, 647, 654, 981, 994, 1045, 1045, 1082, 1106, 1137, 1176], "ζ = 1": [52, 52, 56, 56, 74, 74, 94, 94, 106, 106, 121, 121, 137, 137, 167, 167, 240, 240, 268, 268, 313, 313, 331, 331, 385, 385, 566, 566, 583, 583, 615, 615, 657, 657, 989, 989, 1041, 1041, 1097, 1097, 1161, 1161]}, "(0, 0, ζ)": {"ζ = 0": [0, 0, 0, 59, 70, 73, 87, 96, 98, 103, 118, 119, 122, 131, 134, 161, 162, 184, 229, 235, 341, 347, 384, 385, 433, 442, 533, 551, 600, 601, 604, 612, 644, 651, 977, 995, 1049, 1068, 1084, 1108, 1110, 1121], "ζ = 1/2*": [24, 25, 40, 57, 63, 72, 90, 95, 100, 103, 116, 120, 121, 126, 143, 161, 162, 176, 230, 234, 342, 346, 384, 385, 435, 441, 535, 547, 600, 601, 604, 610, 646, 651, 979, 993, 1050, 1061, 1094, 1109, 1110, 1117], "ζ = 1": [35, 35, 54, 54, 69, 69, 92, 92, 102, 102, 116, 116, 121, 121, 161, 161, 162, 162, 232, 232, 344, 344, 385, 385, 438, 438, 540, 540, 601, 601, 607, 607, 649, 649, 986, 986, 1054, 1054, 1107, 1107, 1110, 1110]}}, "density_of_states": {"bin_width_cm-1": 100, "percent_of_modes": [19, 23, 7, 11, 3, 7, 12, 0, 0, 5, 8, 6]}, "mean_frequency_cm-1": 428, "mean_frequency_by_element_cm-1": {"Cu": 145, "S": 669, "O": 510}, "debye_temperature_of_the_mean_frequency_K": 822, "widest_gap_cm-1": 314, "branch_groups": [{"branches": 26, "range_cm-1": [0, 445], "kinetic_energy_percent": {"O": 47, "Cu": 45}}, {"branches": 2, "range_cm-1": [533, 566], "kinetic_energy_percent": {"O": 94}}, {"branches": 4, "range_cm-1": [583, 621], "kinetic_energy_percent": {"O": 77, "S": 20}}, {"branches": 2, "range_cm-1": [634, 663], "kinetic_energy_percent": {"O": 71, "S": 25}}, {"branches": 2, "range_cm-1": [977, 996], "kinetic_energy_percent": {"O": 99}}, {"branches": 6, "range_cm-1": [1041, 1184], "kinetic_energy_percent": {"O": 58, "S": 42}}], "zero_point_energy_meV_per_atom": 79.7, "vibrational_free_energy_meV_per_atom": {"50 K": 79, "100 K": 76, "200 K": 63, "298 K": 43, "600 K": -52, "1000 K": -231}, "vibrational_entropy_J_per_K_mol_atoms": {"50 K": 3.0, "100 K": 8.3, "200 K": 16.6, "298 K": 22.9, "600 K": 36.8, "1000 K": 48.5}, "isochoric_heat_capacity_J_per_K_mol_atoms": {"50 K": 5.4, "100 K": 9.7, "200 K": 14.4, "298 K": 17.4, "600 K": 21.9, "1000 K": 23.7}, "isochoric_specific_heat_at_298_K_J_per_g_K": 0.547, "mean_on_site_force_constant_N_per_m": {"Cu": 132, "S": 1149, "O": 359}, "rms_displacement_along_one_axis_at_298_K_Å": {"Cu": 0.133, "S": 0.094, "O": 0.131}, "rms_displacement_along_one_axis_at_0_K_Å": {"Cu": 0.053, "S": 0.043, "O": 0.065}, "rms_displacement_by_axis_at_298_K_Å": {"Cu": {"a": 0.152, "b": 0.087, "c": 0.148}, "S": {"a": 0.103, "b": 0.068, "c": 0.105}, "O": {"a": 0.147, "b": 0.094, "c": 0.144}}}, "measured": ["Measured: standard entropy 43.6 cal/(mol K) (298 K)."], "structure": {"origin_choice": 2, "cell": {"a": 4.298, "b": 10.918, "c": 14.479}, "sites": [["Cu", "16g", 0.125, 0.125, 0.4303], ["S", "8a", 0.125, 0.125, 0.125], ["O", "32h", 0.0709, 0.2971, 0.4355]], "relaxed_in": "r²SCAN+rVV10", "starting_structure": "a calculated one from the Materials Project"}, "ground_state": {"method": "r²SCAN+rVV10", "program": "dft", "energy_above_hull_meV_per_atom": 86, "magnetic_order": "none"}, "notes_on_the_results": {"notes": ["The zone's boundary is listed only where a wave doubles the cell. The softest mode there has 56% of its kinetic energy on Cu, 29% on O and 15% on S."]}, "run_times": {"this_property": ["r²SCAN+rVV10 single point (14 atoms, 192 k-points): 18 s on 4 vCPUs (AMD EPYC).", "r²SCAN+rVV10 single point, 30 runs: from 14 s (14 atoms, 192 k-points) to 75 s (28 atoms, 96 k-points) on 16 vCPUs, summing to 13 min.", "r²SCAN+rVV10 single point, 72 runs: from 18 s (28 atoms, 96 k-points) to 2.9 min (84 atoms, 32 k-points) on 16 vCPUs, summing to 70 min.", "r²SCAN DFPT permittivity and Born charges with their ground state (14 atoms, 160 k-points, further k-points of its own for the field's response): 26 s on 16 vCPUs (AMD EPYC).", "phonopy, phonon spectrum and thermal properties from given force constants (14 atoms): 20 s on 4 vCPUs (Intel Xeon).", "phonopy, phonon density of states from given force constants (14 atoms): 9 s on 4 vCPUs (Intel Xeon).", "phonopy, phonon dispersion from given force constants (14 atoms): 1 s on 4 vCPUs (Intel Xeon).", "Together these used 22 vCPU-hours."]}}